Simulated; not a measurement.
{"formula": "Cu3Zn(OH)6Cl2", "space_group": "P-3m1", "property": "magnetic ordering temperature, exchange couplings and magnons", "method": {"name": "r²SCAN+U+rVV10 (U = 3 eV on Cu) fit to collinear orders' energies, with a classical Monte Carlo", "program": "The DFT code and UppASD 6.0.2", "known_error": "Our tests had too few crystals with such spins to give its error."}, "notes": ["These values belong to the calculated collinear order, which may well not be the real one, and another order would have others.", "The couplings are from the energies of collinear orders, with the relaxed crystal held. 13 runs were made, in cells of up to 36 atoms. The k-meshes have 24 to 64 points.", "Without a U, this fit gave KCuF₃ five times its measured temperature, so with spins on Cu its temperatures may be far too high.", "The Curie–Weiss temperature is much rougher than an ordering temperature, and can have the wrong sign where couplings compete.", "A coupling's neighbours are the number of such pairs that an atom of its first site has, on average.", "With the same couplings, quantum spins S would have mean-field and Curie–Weiss temperatures (S + 1)/S times as large as these classical ones.", "With a U the couplings and magnons may still be too strong. Classical spins order too low, which can hide that in the temperature.", "The remaining notes are on the crystal's structure and ground state.", "In our tests on ten oxides and oxychlorides of divalent Cu, the gap in r²SCAN with a U missed measured ones by 0.4 eV on average, and was from 1.0 too narrow to 0.4 too wide.", "r²SCAN+U+rVV10 can choose the wrong magnetic order, or give one to a crystal that really has none."], "caution": "Some of these results are doubtful; see the notes after them.", "values": {"curie_temperature_K": null, "mean_field_temperature_K": 16, "curie_weiss_temperature_K": 16, "model_keeps_the_order": true, "magnon_bandwidth_meV": 16, "mean_spins_with_what_they_induce_μB": {"Cu": 1.0}, "chief_couplings": [{"pair": "Cu–Cu", "distance_Å": 3.12, "neighbours": 4, "J_meV": 1.34}, {"pair": "Cu–Cu", "distance_Å": 5.41, "neighbours": 4, "J_meV": 0.02}, {"pair": "Cu–Cu", "distance_Å": 6.25, "neighbours": 2, "J_meV": -0.71}, {"pair": "Cu–Cu", "distance_Å": 6.47, "neighbours": 8, "J_meV": 0.01}]}, "measured": ["Measured on ZnCu3(OH)6Cl2 (herbertsmithite, R-3m): Curie-Weiss temperature -314 K (from high-temperature susceptibility, magnetic susceptibility).", "Measured on ZnCu3H6Cl2O6 (R-3m): Curie-Weiss temperature -314 K (roughly).", "Measured on ZnCu3(OH)6Cl2 (herbertsmithite, R-3m): Curie-Weiss temperature -300 K."], "structure": {"cell": {"a": 6.246, "c": 5.672}, "sites": [["Cu", "3e", 0.5, 0, 0], ["Zn", "1a", 0, 0, 0], ["O", "6i", 0.1765, 0.8235, 0.1579], ["H", "6i", 0.1971, 0.8029, 0.325], ["Cl", "2d", "1/3", "2/3", 0.634]], "relaxed_in": "r²SCAN+U+rVV10 (U = 3 eV on Cu)", "starting_structure": "a calculated one from the Open Quantum Materials Database"}, "ground_state": {"method": "r²SCAN+U+rVV10", "program": "dft", "energy_above_hull_meV_per_atom": 5, "magnetic_order": "ferromagnetic", "kind_of_order_is_decided_in_this_method": false}, "notes_on_the_results": {"notes": ["They are fitted to E = −Σ J e·e over pairs of unit vectors, so a positive J favours parallel spins. There are 6 couplings, out to 6.5 Å, which take in those of longer bonds. Of the couplings, 2 are too small to tell from none, and taken as none. The fit misses the energies by 0.01 meV per spin, where those energies span 3.7 meV per spin.", "All of one atom's couplings add up to: Cu +4.08 meV.", "This order isn't quite stable in the model, but cooling it in UppASD finds nothing that is lower by a thousandth of its energy.", "In a classical Monte Carlo (UppASD) it orders at 2.0 K, against 16 K in mean field. In two directions or three the order has next to no stiffness against a slow twist, since its couplings are weak there, or cancel. The Monte Carlo's figure then rests on what little holds the order together, and on the shape of the sample that was simulated, so it isn't given as a value. Whether and where the real crystal orders would also depend on quantum fluctuations and on the anisotropy, which is left out.", "The magnons are from linear spin-wave theory without anisotropy, and the long waves depend too much on distant couplings to be settled.", "The remaining notes are on the crystal's structure and ground state.", "The crystal lies 5 meV per atom above another structure of this formula, a measured one (COD 9013943) in space group R-3m.", "The magnetic order is undecided, since the lowest states are too close to rank with confidence."]}, "run_times": {"this_property": ["r²SCAN+U+rVV10 single point, 12 runs (spin-polarised): from 7 s (18 atoms, 4×4×4 k-mesh) to 15 s (36 atoms, 30 k-points) on 16 vCPUs (AMD EPYC), summing to 2.6 min.", "r²SCAN+U+rVV10 single point (18 atoms, 4×4×4 k-mesh, spin-polarised): 10 s on 4 vCPUs (AMD EPYC).", "UppASD, classical Heisenberg Monte Carlo temperature scan with the model's ground state and spin waves (3 spins and 27 couplings per cell, supercells of some thousands of spins): 20 s on 16 vCPUs (Intel Xeon).", "Together these used 48 vCPU-minutes."]}}